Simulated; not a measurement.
{"formula": "CaSiO3", "space_group": "C2/c", "property": "point defect", "of": {"defect": "interstitial H"}, "method": {"name": "DD-RSH-CAM supercell at one k-point, with the atoms held where r²SCAN left them after a search in PBEsol, and corrected for its size", "program": "VASP 6.6.1, with our DFT code for the band gap and the permittivities, and pydefect 0.10.1 for the correction", "known_error": "Hydrogen's levels were 0.13 eV from measured ones on average in eight semiconductors, though in wide gaps it came out deep where a shallow state is also seen."}, "notes": ["Charges from +1 to −1 were calculated, in a supercell of 180 atoms whose images lie 11.8 Å apart. There, at one mean-value k-point, away from Γ, VASP relaxed eleven defect structures with PBEsol, and then, with r²SCAN, the best at each charge that the defect held. A relaxation stops, often at its first step in the second functional, once it is predicted to gain under 4 meV more in the first or 8 meV in the second, and that gain is counted. One that runs out of steps may have up to 50 meV left. The size correction (after Kumagai and Oba) uses a static permittivity of 7.6 to 10.1 by axis.", "Only its likeliest places were calculated, so a lower one may have been missed. Only the nearest neighbours are listed, so longer bonds may be left out.", "In our tests on nine oxides of Zn, Cd or main-group metals, DD-RSH-CAM's gap was always wider than the measured one, by 0.7 eV on average. So this gap may be too wide, and levels may lie nearer one edge or both than is given.", "The remaining notes are on the crystal's structure and ground state.", "A real form can lie above another if it is made at high pressure or temperature. DFT can also misrank two forms, as r²SCAN puts rutile above anatase, and hcp Co above bcc.", "The gap in r²SCAN is typically 20 to 30% too narrow, by our tests."], "caution": "The crystal's structure or ground state is in some doubt; see the notes after the results.", "values": {"host_band_gap_eV": 8.93, "stable_charges": [1, -1], "transition_levels": [{"charges": "+1/-1", "above_valence_band_eV": 6.16, "below_conduction_band_eV": 2.77}]}, "structure": {"cell": {"a": 6.826, "b": 11.846, "c": 19.59, "beta": 90.65}, "sites": [["Ca", "4a", 0, 0, 0], ["Ca", "4e", 0, 0.0045, 0.25], ["Ca", "4e", 0, 0.3288, 0.25], ["Ca", "4e", 0, 0.6578, 0.25], ["Ca", "8f", 0.0111, 0.3355, 0.5004], ["Si", "8f", 0.0933, 0.1703, 0.6279], ["Si", "8f", 0.2016, 0.2027, 0.1222], ["Si", "8f", 0.2066, 0.4615, 0.1249], ["O", "8f", 0.0517, 0.0574, 0.8739], ["O", "8f", 0.0561, 0.2815, 0.8748], ["O", "8f", 0.1096, 0.3327, 0.1237], ["O", "8f", 0.1452, 0.1491, 0.1936], ["O", "8f", 0.1523, 0.1546, 0.0479], ["O", "8f", 0.1547, 0.4876, 0.6974], ["O", "8f", 0.1581, 0.4849, 0.5524], ["O", "8f", 0.1911, 0.1721, 0.7022], ["O", "8f", 0.2009, 0.1703, 0.5565]], "relaxed_in": "r²SCAN", "starting_structure": "a measured one from the Crystallography Open Database"}, "ground_state": {"method": "r²SCAN", "program": "our DFT code", "energy_above_hull_meV_per_atom": 17, "magnetic_order": "none"}, "notes_on_the_results": {"notes": ["VASP then ran DD-RSH-CAM on three of the defect's structures and on the perfect cell, with the atoms held. Those are the states that were stable in r²SCAN or might become so, and the hybrid hasn't tested any other charge. The valence-band top is the perfect cell's highest level, moved by r²SCAN's step from its k-point to the true top, and the gap of 8.9 eV is DD-RSH-CAM's by our DFT code. DD-RSH-CAM's share of exact exchange falls from 100% at short range to 37% at long range, which is the inverse of the crystal's electronic permittivity, and is half way between at 0.3 Å.", "As the Fermi level rises through the gap, the defect's charge goes from +1 to −1. (+1/−1) lies 6.16 eV above the valence-band top and 2.77 eV below the conduction-band bottom. It takes more than one electron at once (negative U), and there the charge 0 lies 1.08 eV higher.", "Counting from the valence-band top, the study from r²SCAN's energies, in HSE06's gap of 6.5 eV, has (+1/−1) at 4.22 eV. That puts (+1/−1) 2.31 eV below HSE06's conduction-band bottom.", "At a charge of +1, it has 1 O at 1.03 Å. At a charge of −1, it has 1 Si at 1.57 Å.", "The remaining notes are on the crystal's structure and ground state.", "The crystal lies 17 meV per atom above another structure of this formula, a measured one (COD 9005777) in space group P-1."]}, "run_times": {"this_property": ["Our DFT code, r²SCAN DFPT permittivity and Born charges with their ground state (60 atoms, 12 k-points, further k-points of its own for the field's response): 55 s on 16 vCPUs (AMD EPYC).", "Our DFT code, RPA@r²SCAN dielectric matrix at one q-point with its ground state (60 atoms, 3 k-points, 3,304 empty bands, 100 eV screening cutoff): 7.5 min on 16 vCPUs (AMD EPYC).", "Our DFT code, DD-RSH-CAM single point (60 atoms, 9 k-points): 2.6 min on 32 vCPUs (AMD EPYC).", "Our DFT code, r²SCAN single point (60 atoms, 12 k-points): 9 s on 16 vCPUs (AMD EPYC).", "Our DFT code, HSE06 single point (60 atoms, 9 k-points): 1.7 min on 32 vCPUs (AMD EPYC).", "Our DFT code, r²SCAN single point with band energies (60 atoms, 30 k-points, bands at 4 k-points): 29 s on 16 vCPUs (AMD EPYC).", "Our DFT code, r²SCAN DFPT Γ-point phonons, permittivity and Born charges with their ground state (60 atoms, 12 k-points, further k-points of its own for the field's response): 4.5 min on 16 vCPUs (AMD EPYC).", "pydefect, finite-size charge corrections, 13 runs: 2 to 4 s each on 4 vCPUs (AMD EPYC), summing to 38 s.", "Its runs, timed or not, include those on the perfect crystal, and the semilocal search for the defect's structures."]}}